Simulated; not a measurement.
{"formula": "Cs2Hg3S4", "space_group": "Ibam", "property": "Seebeck coefficient against doping and temperature", "of": {"carriers": "electrons"}, "method": {"name": "Boltzmann equation at a constant relaxation time, on HSE06's bands with spin–orbit coupling, as our own script fitted them to its levels and r²SCAN's", "program": "The DFT code and BoltzTraP2 26.3.1", "known_error": "In our only tests with gaps over 1 eV in r²SCAN, on three oxides and TiCoSb, whose gaps reach 2.2 eV, it fell short of all 14 measured coefficients, typically by a third. Our checks add no k-points between the lines that a note describes, so a value can occasionally be off by several times what they show, above all where many bands cross near an edge, as in a supercell."}, "notes": ["Each mass is that of one parabolic band with as many electrons and the same conductivity or Seebeck coefficient.", "The values without an axis are for grains of all orientations side by side.", "While one sign of carrier conducts, the coefficient depends on how the relaxation time changes with energy, and not on its length. The second set of values has scattering in proportion to the density of states, which in doped crystals missed measurements by more, nearly always falling short, and sometimes had the wrong sign.", "The highest power factor is sought among the dopings of 10¹⁷ to 10²¹ per cm³ that give the coefficient the carriers' own sign, and leave the Fermi level within 0.5 eV of the gap.", "Doping only moves the Fermi level in the static crystal's bands, which is crude at 10²¹ per cm³. Phonon drag and polarons are left out, and whether the crystal can be so doped or so heated isn't calculated.", "The remaining notes are on the crystal's structure and ground state.", "The gap in r²SCAN+rVV10 is typically 20 to 30% too narrow, by our tests."], "caution": "Some of these results are doubtful; see the notes after them.", "structure": {"cell": {"a": 6.252, "b": 11.627, "c": 14.379}, "sites": [["Cs", "8j", 0.2407, 0.3799, 0], ["Hg", "4a", 0, 0, 0.25], ["Hg", "8g", 0, 0.3431, 0.25], ["S", "16k", 0.2215, 0.1326, 0.1414]], "relaxed_in": "r²SCAN+rVV10", "starting_structure": "a measured one from the Crystallography Open Database"}, "values": {"net_doping_per_cm3": [1e+18, 1e+19, 1e+20, 1e+21], "seebeck_coefficient_microvolt_per_K": {"300 K": [-342, -159, -43, null], "600 K": [-433, -240, -87, null], "900 K": [-488, -293, -124, null]}, "seebeck_coefficient_with_scattering_by_density_of_states_microvolt_per_K": {"300 K": [-295, -118, -18, null], "600 K": [-381, -190, -45, null], "900 K": [-431, -237, -71, null]}, "seebeck_coefficient_by_axis_microvolt_per_K": {"a": {"300 K": [-342, -159, -43, null], "600 K": [-433, -240, -87, null], "900 K": [-488, -293, -124, null]}, "b": {"300 K": [-341, -159, -42, null], "600 K": [-431, -239, -83, null], "900 K": [-484, -289, -117, null]}, "c": {"300 K": [-342, -160, -44, null], "600 K": [-434, -242, -89, null], "900 K": [-491, -296, -128, null]}}, "conductivity_over_relaxation_time_1e18_per_ohm_m_s": {"300 K": [0.09, 0.88, 7.5, null], "600 K": [0.084, 0.83, 7.3, null], "900 K": [0.079, 0.78, 6.9, null]}, "conductivity_over_relaxation_time_by_axis_1e18_per_ohm_m_s": {"a": {"300 K": [0.092, 0.9, 7.7, null], "600 K": [0.087, 0.85, 7.5, null], "900 K": [0.081, 0.8, 7.1, null]}, "b": {"300 K": [0.072, 0.7, 5.9, null], "600 K": [0.067, 0.66, 5.7, null], "900 K": [0.062, 0.61, 5.3, null]}, "c": {"300 K": [0.1, 1.0, 8.9, null], "600 K": [0.099, 0.97, 8.6, null], "900 K": [0.093, 0.92, 8.3, null]}}, "fermi_level_above_the_conduction_band_bottom_eV": {"300 K": [-0.04, 0.04, 0.23, null], "600 K": [-0.13, 0.0, 0.22, null], "900 K": [-0.25, -0.06, 0.2, null]}, "conductivity_mass_in_electron_masses": {"300 K": [0.31, 0.32, 0.38, null], "600 K": [0.33, 0.34, 0.39, null], "900 K": [0.36, 0.36, 0.41, null]}, "seebeck_mass_in_electron_masses": {"300 K": [0.31, 0.31, 0.31, null], "600 K": [0.31, 0.31, 0.33, null], "900 K": [0.32, 0.32, 0.34, null]}, "highest_power_factor_over_relaxation_time_1e10_W_per_m_K2_s": {"300 K": 2.3, "600 K": 6.1, "900 K": 11}, "doping_at_that_power_factor_per_cm3": {"300 K": 1e+19, "600 K": 4e+19, "900 K": 8e+19}, "seebeck_coefficient_at_that_power_factor_microvolt_per_K": {"300 K": -134, "600 K": -139, "900 K": -140}, "gap_of_these_bands_eV": 2.89}, "ground_state": {"method": "r²SCAN+rVV10", "program": "dft", "energy_above_hull_meV_per_atom": 0, "magnetic_order": "none"}, "notes_on_the_results": {"notes": ["The bands are r²SCAN's, corrected by a fit to HSE06's own levels at 36 k-points. Near the edges the fit misses a point that is left out of it by about 4 meV, on average.", "The bands have a gap of 2.89 eV, against a gap of 2.29 eV in r²SCAN with spin–orbit coupling.", "Within 0.3 eV of their bottom, the conduction bands have minima at Γ (one valley).", "The sums count the calculated bands' states within 1.2 eV of the band edges, with BoltzTraP2's limit on the Fermi function's argument (fd._FD_XMAX) set to 60. For the second set, our script finds the mean squared velocity at each energy in bins of 0.005 meV, on up to eight randomly shifted k-meshes.", "BoltzTraP2 interpolated the bands from 661 k-points that symmetry leaves distinct, and misses further points near the edges by about 1 meV. The crystal's lattice planes lie up to 9.0 Å apart, so each k-point near a band edge was put on a line of 16 across the zone, at right angles to those planes. As a check, the sums were repeated with lines of half as many, with other random shifts. That changes the given tables of Seebeck coefficients and conductivities by 1% or less, with a coefficient's size taken as at least 86 μV/K and at most 500.", "A null Seebeck coefficient at one doping is where the Fermi level would lie over 0.5 eV beyond the gap, which wasn't calculated."]}, "run_times": {"this_property": ["r²SCAN single point, 2 runs (18 atoms): 14 s (24 k-points) and 23 s (80 k-points) on 4 vCPUs (AMD EPYC).", "r²SCAN single point with band energies, 2 runs (18 atoms, 24 k-points): 8 s (bands at 59 k-points) and 9 s (bands at 19 k-points) on 16 vCPUs (AMD EPYC).", "r²SCAN+SOC single point with band energies, 6 runs (18 atoms, 24 k-points): from 19 s (bands at 1 k-point) to 77 s (bands at 46 k-points) on 16 vCPUs, summing to 4.6 min.", "Gaussian-process model of a hybrid's correction to the bands, 3 runs: 1 to 2 s each on 4 vCPUs (AMD EPYC), summing to 5 s.", "HSE06+SOC single point with band energies, 5 runs (18 atoms, 16 k-points, bands at 6 k-points, light settings): 1.9 to 4.5 min each on 32 vCPUs (Intel Xeon), summing to 17 min.", "r²SCAN+SOC single point with band energies, 8 runs (18 atoms, 24 k-points): from 63 s (bands at 68 k-points) to 3.9 min (bands at 67 k-points) on 16 vCPUs (Intel Xeon), summing to 18 min.", "BoltzTraP2, band interpolation and Boltzmann transport, 2 runs (18 atoms, 16 bands): 16 s (311 irreducible k-points) and 20 s (661 irreducible k-points) on 4 vCPUs (AMD EPYC).", "BoltzTraP2, band interpolation and search for valleys (18 atoms, 16 bands, 127 irreducible k-points): 3 s on 4 vCPUs (AMD EPYC).", "Together these used 15 vCPU-hours."]}}